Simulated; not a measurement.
{"formula": "K3NpS4", "space_group": "P2/c", "property": "refractive index and optical absorption", "method": {"name": "r²SCAN+rVV10 by independent particles, moved to HSE06's gap, without excitons, local fields, phonons or spin–orbit coupling", "program": "dft", "known_error": "We have no test on magnets, and in our tests on 54 other crystals with direct gaps over 1.2 eV, it missed the refractive index measured below the gap by 3% on average."}, "notes": ["In a magnet one shift for all transitions is crude, and those within an ion's own shell, which colour many such crystals, are missing. With Np, spin–orbit coupling could lower the edge by anything from almost nothing to about 1.2 eV, and no value from this spectrum is corrected for that. If p, d or f levels of Np form a band edge, spin–orbit coupling mixes them, which can brighten a weak or forbidden transition, though not one that parity forbids, and can shrink the spread between polarisations. r²SCAN+rVV10 misplaces the f levels of Np, so the transitions from or to them are unreliable.", "Spin–orbit coupling, which is left out, splits a partly filled f shell, and may change the gap and this spectrum markedly.", "The onsets share the error of HSE06's gap. We have no test on such magnets, and in our tests on four magnetic dioxides of actinides HSE06 missed the measured gap by 0.3 eV on average.", "The remaining notes are on the crystal's structure and ground state.", "A partly filled 5f shell has several states in r²SCAN, and a calculation can end in one that is up to 0.1 eV per atom above the lowest, with another gap and another ranking of the magnetic orders.", "The ground state's moments on neptunium are the spins alone, without the orbital moments that spin–orbit coupling brings. The real moments on neptunium, and their order, may be quite different, or they may vanish.", "r²SCAN puts the filled 5f levels of neptunium too high and the empty ones too low, so the real gap may be much wider than r²SCAN's.", "r²SCAN+rVV10 can choose the wrong magnetic order, or give one to a crystal that really has none."], "caution": "The crystal's structure or ground state is in some doubt; see the notes after the results.", "values": {"refractive_index_at_long_wavelengths": 2.58, "electronic_permittivity": 6.66, "refractive_index_at_589_nm": 2.47, "refractive_index_at_589_nm_by_polarisation": {"at 3° from c": 1.42, "nearly perpendicular to the bc plane": 2.65, "along b": 3.07}, "birefringence_at_long_wavelengths": 0.744, "birefringence_at_589_nm": 1.644, "abbe_number": null, "onset_of_direct_absorption_at_1_per_μm_eV": 1.2, "onset_above_band_gap_eV": 0.06, "onset_of_direct_absorption_at_10_per_μm_eV": 1.33, "direct_absorption_at_589_nm_per_μm": 10, "efficiency_of_an_ideal_solar_cell_0.5_μm_thick_by_direct_absorption_percent": 31.0}, "structure": {"cell": {"a": 7.688, "b": 8.676, "c": 7.122, "beta": 109.63}, "sites": [["K", "2e", 0, 0.1151, 0.25], ["K", "2e", 0, 0.6136, 0.25], ["K", "2f", 0.5, 0.3857, 0.25], ["Np", "2f", 0.5, 0.8795, 0.25], ["S", "4g", 0.2799, 0.3258, 0.5431], ["S", "4g", 0.3076, 0.1009, 1]], "relaxed_in": "r²SCAN+rVV10", "starting_structure": "a calculated one from the Alexandria database"}, "ground_state": {"method": "r²SCAN+rVV10", "program": "dft", "energy_above_hull_meV_per_atom": 44, "magnetic_order": "antiferromagnetic", "kind_of_order_is_decided_in_this_method": false}, "notes_on_the_results": {"notes": ["Every transition is moved up by 0.50 eV, which makes the least direct gap 1.20 eV, as in HSE06. The band gap in HSE06 is 1.14 eV, and without phonons nothing is absorbed between the two.", "The transition across r²SCAN+rVV10's least direct gap is weak: its Kane energy 2|p|²/m is 0.07 eV, as a mean over polarisations. No transition at that point up to 3.0 eV higher has a mean Kane energy of 1 eV.", "Some polarisation reaches 1 per μm at 1.20 eV, and at 1.68 eV all of them do, a spread of 0.48 eV. The first polarisation lies along b and the last nearly perpendicular to the bc plane, 90° apart.", "Up to 8 eV, the mean ε₂, smoothed by 0.1 eV, has peaks of 9.1 at 1.4 eV, 2.9 at 2.3 eV, 3.7 at 3.2 eV and 4.6 at 6.0 eV.", "Light of 589 nm lies above the direct gap, so the index there is the real part of a complex one, which we haven't tested and which can change fast with the wavelength. The mean index doesn't rise from 656 nm to 486, where it is 2.21 and 2.09, so it has no Abbe number.", "Sunlight (AM1.5G) offers 43.0 mA/cm² above the band gap of 1.14 eV, of which a film 500 nm thick on a mirror, with no reflection at its front, absorbs 39.9 by direct transitions. With only the radiative loss of a perfect absorber with that gap, a film's efficiency would be 31.0%.", "The remaining notes are on the crystal's structure and ground state.", "The magnetic order is undecided, since the lowest states are too close to rank with confidence.", "The ground state's band edges weren't searched for again with spin–orbit coupling, so its gap with that may be too wide."]}, "run_times": {"this_property": ["HSE06 single point with band energies, 2 runs (32 atoms, 12 k-points, bands at 7 k-points, spin-polarised): 21 to 24 min each on 32 vCPUs (Intel Xeon).", "PBEsol+U single point, 2 runs (32 atoms, 4 k-points, spin-polarised): 31 to 90 s each on 4 vCPUs (Intel Xeon).", "PBEsol+U search for the lowest filling of the orbitals (32 atoms, 4 k-points, spin-polarised, light settings): 7.8 min on 4 vCPUs (Intel Xeon).", "r²SCAN+rVV10 single point with independent-particle optics, 2 runs (32 atoms, 60 k-points, spin-polarised): 7.5 min (1 k-point for the optics, 97 empty bands) and 74 min (206 empty bands, k·p interpolation between the k-points) on 16 vCPUs (Intel Xeon).", "Together these used 46 vCPU-hours."]}}